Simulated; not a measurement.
{"formula": "Sc2CoAs2", "space_group": "P6_3/mmc", "property": "plasma frequency and Fermi velocity", "method": {"name": "r²SCAN", "program": "The DFT code and BoltzTraP2 26.3.1", "known_error": "In our tests on 28 metals, its plasma frequencies missed the measured ones by 13% in the median and were mostly too high, most of all in the magnets Fe and FeSn, at 1.7 and 2.6 times the measured."}, "notes": ["BoltzTraP2 interpolated the bands from 725 irreducible k-points. The sums over the Fermi surface are at 300 K, without spin–orbit coupling. The plasma frequency is Drude's, unscreened. All electrons are taken to have one mean free path λ, which isn't calculated. Correlations that make electrons heavier are left out.", "These are the figures of the magnetic order that is given, and can change much with that order.", "The remaining notes are on the crystal's structure and ground state.", "r²SCAN puts the magnetic metals Cr, Fe and Co too low in energy beside many of their compounds, so one that has been made can seem unstable, most of all where that element is among its competing phases.", "A non-collinear magnetic order, of which none was calculated, may be lower.", "r²SCAN can give a metal moments that are too large, or that the real one lacks, and can choose the wrong order."], "caution": "Some of these results are doubtful; see the notes after them.", "values": {"plasma_frequency_eV": 1.42, "rms_fermi_velocity_1e5_m_per_s": 2.75, "resistivity_times_mean_free_path_1e-16_ohm_m2": 69.5, "lowest_plasma_frequency_eV": 1.32, "highest_plasma_frequency_eV": 1.47, "resistivity_times_mean_free_path_along_best_axis_1e-16_ohm_m2": 65.6, "resistivity_times_mean_free_path_along_worst_axis_1e-16_ohm_m2": 78.7}, "structure": {"cell": {"a": 4.061, "c": 12.265}, "sites": [["Sc", "4f", "1/3", "2/3", 0.6177], ["Co", "2b", 0, 0, 0.25], ["As", "2a", 0, 0, 0], ["As", "2c", "1/3", "2/3", 0.25]], "relaxed_in": "r²SCAN", "starting_structure": "a calculated one from the Alexandria database"}, "ground_state": {"method": "r²SCAN", "program": "dft", "energy_above_hull_meV_per_atom": 145, "magnetic_order": "antiferromagnetic"}, "notes_on_the_results": {"notes": ["The plasma frequency is 1.47 eV in the ab plane and 1.32 along c, with a root mean square of 1.42. On their own k-mesh, these sums have 0.18 states per eV and atom at the Fermi level.", "The resistivity times λ is 65.6 × 10⁻¹⁶ Ω m² in the ab plane and 78.7 along c, with a harmonic mean of 69.5.", "In this method it has few carriers, whose number rests on a slight overlap of the bands, so these figures are only rough."]}, "run_times": {"this_property": ["r²SCAN single point with band energies, 8 runs (20 atoms, 270 k-points, spin-polarised): from 25 s (bands at 48 k-points) to 2.5 min (bands at 362 k-points) on 16 vCPUs, summing to 10 min.", "BoltzTraP2, band interpolation and Boltzmann transport, 4 runs (20 atoms, 18 bands): from 5 s (48 irreducible k-points) to 9 s (725 irreducible k-points) on 4 vCPUs (AMD EPYC), summing to 26 s.", "Together these used 2.8 vCPU-hours."]}}